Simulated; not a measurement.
{"step": "Ru(hfac)2(CO)2* → Ru(hfac)2(CO)* + CO*", "covered_by": "Al*, 21 in the cell, or 13.2 a nm²", "abbreviations": {"hfac": "hexafluoroacetylacetonate, C5HO2F6"}, "face": "Ru(0001)", "about": "Part of a network of reactions for the thermal atomic layer deposition of Ru on itself. The slab was cut from the crystal at rev-vdW-DF2's lattice (a = 2.711, c = 4.276 Å), and is 6.4 Å thick, with its lowest 50% of atoms held. In rev-vdW-DF2's tests of this slab with Cl, CO and an adatom, a finer k-mesh than the energies' moved an energy of adsorption by up to 0.01 eV (0.5%), a wider cell (where the site was the same) by 0.01 eV (0.6%), and more held layers by 0.07 eV (3.3%), where the percentages are of those energies' mean size.", "method": "Plane-wave PAW DFT in our DFT code. rev-vdW-DF2 made the structures and vibrations, from starts that learned potentials proposed, and r²SCAN+rVV10, optB88-vdW and RPBE are single points on those structures. optB88-vdW is close kin to rev-vdW-DF2, so their agreement shows little. RPBE has no dispersion, so it binds large fragments too weakly, to the slab and to each other. A star marks what is adsorbed. Energies are electronic, with no zero-point energy unless they say so. PET-MAD ran with D3 dispersion. The slab is Ru100, with its lowest 50 atoms held, in a cell of 1.59 nm² by 30 Å, with a dipole correction. Its k-mesh is 2×2 shifted for structures and 3×3 shifted for energies, which are extrapolated from a Gaussian smearing of 0.2 eV. Each energy had a search for lower electronic states. rev-vdW-DF2's also tested for a magnet, and the other methods have spin only where it found one. In a bond or a structure the slab's atoms are marked (s) and the layer's (l), and z is from the slab's highest atom under the layer alone. Atoms count as bonded within 1.22 times the sum of their covalent radii plus 0.1 Å, and hollows of different stacking aren't told apart. Wavenumbers are with the slab held still, so by the reduced mass the stretch of a bond to one of its atoms is too low, by up to about half where that atom is much the lighter. The layer is held still too, so the stretch of a heavy atom's bond to one of its light atoms can be several times too low. The layer serves as the surface. Its atoms stay near their places in the lowest arrangement found in which all touch the slab, and none of the slab's moves by over about 1.8 Å. Each energy is taken against that layer alone. Whatever the equation names is added to the whole layer. Whether such a layer would form, or last at a process's temperature, isn't tested here. Each reactant and product is at its lowest found, in a cell of its own with the whole layer.", "the_layer_alone_in_rev-vdW-DF2": {"copies_by_their_bonds": {"Al to 3 Ru": 21}, "contacts_of_bonding_length_between_copies": {"Al–Al": 51}}, "search": "The learned potential PET-MAD began 18 scans and 40 guesses with the bonds half made, and refined the lowest. Another search began from a low pose of Ru(hfac)2(CO)2* that DFT had relaxed, and DFT also tried pulling that apart. DFT tried only the lowest few paths, and a lower one may exist. Moves between sites are taken to be faster than the step.", "known_errors": ["Against 15 barriers of small molecules on Ru, Rh, Ir and NiAl, derived from measurements (three are those of functionals that match molecular beams, one of them RPBE), the mean absolute error was 0.41 eV (46% of the mean size) in rev-vdW-DF2, 0.50 (55%) in r²SCAN+rVV10, 0.35 (39%) in optB88-vdW and 0.16 (18%) in RPBE. On average rev-vdW-DF2 put the 7 from the gas 0.56 eV (77%) too low, the 5 splittings on the surface 0.29 eV (31%) too low and the 3 recombinations 0.28 eV (22%) too high. In rev-vdW-DF2, 29 differences between them of over 0.2 eV (0.87 on average) were 58% off, and 86% had the right sign. So rev-vdW-DF2 missed our pass mark (0.2 eV and 25%, with differences under 50% off and 85% right in sign). RPBE met it. Trends between faces are barely tested. No measured case had a halogen, a precursor or a large ligand, or was on Mo or a silicide.", "In all 26 whole reactions that were checked against tabulated enthalpies (of metal halides, carbonyls and RuO₄), all four methods put the way from the gaseous precursor to the film too far uphill, by a mean 1.6 to 1.9 eV a molecule (47% to 57% of the mean size). Their spread doesn't show this error, and how it's shared among the steps is unknown.", "That check is of clean faces. Among spectators only two values were checked, water's binding among O on Ru and CO's barrier to burning among O on Rh (with 0.44 of a layer, against the measured 0.5), and the mean absolute error was 0.18 eV (20% of the mean size) in rev-vdW-DF2, 0.33 (37%) in r²SCAN+rVV10, 0.18 (21%) in optB88-vdW and 0.27 (30%) in RPBE. These are too few for a pass.", "A lower arrangement may exist. A fragment that is no step's reactant has seldom had such a start.", "Of 161 random states and tops on covered faces, a search twice as long from another seed found one lower by over 0.1 eV for 29 (18%), by 1.12 eV at most, and only a higher one for 25. It found one for 1 of the 2 that had none.", "In 14 random cases with no spin in the narrower cells, VASP's r²SCAN+rVV10 gave the saddles' heights over their two ends within 0.008 eV of this program's on average (1.0% of their mean size), and 0.04 eV at worst."], "outcome": "The top is a saddle that was converged on DFT's forces, with a negative curvature along its mode. DFT relaxations from its two sides gave the structures before and after it. Those could stop at 0.05 eV/Å, so either may be a shelf and no true minimum.", "top_above_the_reactants_eV": {"covered": {"rev-vdW-DF2": 0.46, "r²SCAN+rVV10": 0.55, "optB88-vdW": 0.47, "RPBE": 0.59, "range": "0.13 eV, 25% of their mean size (0.09 eV without RPBE)"}, "clean": {"rev-vdW-DF2": 0.33, "r²SCAN+rVV10": 0.48, "optB88-vdW": 0.38, "RPBE": -0.48}}, "top_above_the_free_molecule_eV": {"covered": {"rev-vdW-DF2": -2.42, "r²SCAN+rVV10": -3.09, "optB88-vdW": -2.77, "RPBE": 0.49, "range": "3.58 eV, 163% of their mean size (0.67 eV without RPBE)", "signs": "differ, but only by RPBE's"}, "clean": {"rev-vdW-DF2": -3.02, "r²SCAN+rVV10": -3.97, "optB88-vdW": -3.1, "RPBE": 0.56}}, "rise_of_the_top_from_the_clean_face_eV": {"rev-vdW-DF2": 0.59, "r²SCAN+rVV10": 0.89, "optB88-vdW": 0.33, "RPBE": -0.06, "range": "0.95 eV, 203% of their mean size (0.56 eV without RPBE)", "signs": "differ, but only by RPBE's"}, "rates": {"about": "By transition-state theory, at kT/h over the highest in free energy of the top and the two sides, with no tunnelling, diffusion or count of equivalent paths. Where two fragments meet, a constant is per site, and is to be multiplied by both coverages. The adsorbate's atoms vibrate harmonically on a rigid slab, with imaginary modes and those under 50 cm⁻¹ raised to that, which understates the entropy of what is loosely bound. They leave out the layer's own vibrations and the entropy of its arrangements. The products apart have no energy here, so no rise to them is counted.", "°C": [200, 300, 400], "forward": {"rev-vdW-DF2_zero_point_change_to_the_top_eV": -0.02, "rev-vdW-DF2_prefactor_over_the_top_at_300_°C_per_s": "5.4e+12", "log10_rate_constant_per_s": {"rev-vdW-DF2": [8.0, 8.8, 9.4], "r²SCAN+rVV10": [7.0, 8.1, 8.8], "optB88-vdW": [7.9, 8.8, 9.4], "RPBE": [6.6, 7.7, 8.5], "range": [1.4, 1.1, 0.9], "range_without_RPBE": [1.0, 0.7, 0.6]}}, "from_the_gas": {"about": "Of an ideal gas that is trapped at every collision, and then either leaves or takes this step, on 15 sites a nm².", "collisions_per_site_and_s_at_10_Pa": [3400.0, 3100.0, 2800.0], "log10_chance_per_collision": {"rev-vdW-DF2": [0.0, 0.0, 0.0], "r²SCAN+rVV10": [0.0, 0.0, 0.0], "optB88-vdW": [0.0, 0.0, 0.0], "RPBE": [-13.0, -12.1, -11.5], "range": [13.0, 12.1, 11.5], "range_without_RPBE": [0.0, 0.0, 0.0]}}}, "in_rev-vdW-DF2": {"apart": {"Ru(hfac)2(CO)2*": "C to 1 Al (×2); O to 1 Al (×2); O to 2 Al"}, "along_the_path": {"before": {"eV_against_the_top_on_the_structures_mesh": -0.07, "parting_Ru1–C2_Å": 2.27, "bonded": "Ru to 2 Al; C to 2 Al and 1 Ru; O to 1 Al (×3); C to 1 Al"}, "top": {"eV_against_the_top_on_the_structures_mesh": 0.0, "parting_Ru1–C2_Å": 2.66, "bonded": "Ru to 3 Al; C to 2 Al and 1 Ru; O to 1 Al (×3); C to 1 Al"}, "after": {"eV_against_the_top_on_the_structures_mesh": -0.24, "parting_Ru1–C2_Å": 3.41, "bonded": "Ru to 2 Al; C to 3 Al and 1 Ru; O to 1 Al (×3); C to 1 Al"}}, "at_the_top": {"bonds_to_the_slab_Å": {"Ru1–Al(l)": [2.65, 3.15, 3.16], "C2–Ru(s)": [1.99], "C2–Al(l)": [2.16, 2.16], "O3–Al(l)": [1.83], "O20–Al(l)": [1.83], "C24–Al(l)": [2.17], "O25–Al(l)": [1.83]}, "own_bonds_Å": {"C2–O3": 1.29, "Ru1–C4": 1.83, "C4–O5": 1.16, "Ru1–O6": 2.03, "O6–C7": 1.27, "C7–C8": 1.4, "C8–C10": 1.4, "Ru1–O11": 2.12, "C10–O11": 1.27, "C10–C12": 1.54, "C12–F13": 1.35, "C12–F14": 1.35, "C12–F15": 1.35, "C7–C16": 1.54, "C16–F17": 1.35, "C16–F18": 1.35, "C16–F19": 1.35, "Ru1–O20": 2.16, "O20–C21": 1.38, "C21–C22": 1.34, "C22–C24": 1.48, "Ru1–O25": 2.22, "C24–O25": 1.45, "C24–C26": 1.53, "C26–F27": 1.36, "C26–F28": 1.36, "C26–F29": 1.36, "C21–C30": 1.51, "C30–F31": 1.35, "C30–F32": 1.38, "C30–F33": 1.35}, "bader_charge_e": -3.95, "bader_charges_e": {"Ru1": 0.82, "C2": -0.23, "O3": -1.29, "C4": 0.86, "O5": -1.12, "O6": -1.04, "C7": 0.8, "C8": -0.01, "C10": 0.82, "O11": -1.06, "C12": 1.77, "F13": -0.61, "F14": -0.62, "F15": -0.63, "C16": 1.76, "F17": -0.62, "F18": -0.63, "F19": -0.62, "O20": -1.3, "C21": 0.49, "C22": -0.01, "C24": -0.01, "O25": -1.26, "C26": 1.7, "F27": -0.67, "F28": -0.64, "F29": -0.62, "C30": 1.73, "F31": -0.62, "F32": -0.66, "F33": -0.62}, "work_function_eV": {"the_layer_alone": 4.56, "with_it": 4.94}, "wavenumbers_cm-1": "30i 15 19 23 26 34 41 47 54 63 66 72 81 83 93 103 104 118 129 139 156 165 173 187 203 207 217 245 250 259 274 275 302 317 328 339 348 364 371 408 418 426 442 465 466 479 490 497 508 509 515 522 545 551 557 562 572 587 593 618 659 664 684 697 718 733 741 771 795 804 835 863 935 937 975 1032 1053 1072 1077 1085 1091 1112 1124 1127 1144 1152 1171 1202 1244 1247 1283 1307 1457 1523 1576 1623 1941 3098 3164", "structure_Å": "Ru1 0.00 0.00 4.41; C2 -1.64 -0.51 2.38; O3 -2.59 -1.04 3.05; C4 0.77 -1.60 4.86; O5 1.26 -2.57 5.28; O6 -1.75 -0.58 5.26; C7 -2.11 -0.43 6.47; C8 -1.41 0.13 7.54; H9 -1.87 0.15 8.52; C10 -0.15 0.72 7.36; O11 0.51 0.83 6.29; C12 0.57 1.33 8.58; F13 1.66 0.58 8.88; F14 0.99 2.58 8.30; F15 -0.22 1.38 9.68; C16 -3.54 -0.95 6.69; F17 -3.63 -2.25 6.32; F18 -3.94 -0.86 7.98; F19 -4.42 -0.25 5.93; O20 1.78 1.06 3.78; C21 2.01 2.18 4.56; C22 1.13 3.18 4.67; H23 1.41 4.03 5.30; C24 -0.22 3.25 4.07; O25 -0.86 1.97 3.85; C26 -1.10 4.04 5.04; F27 -2.40 4.12 4.63; F28 -0.64 5.31 5.19; F29 -1.15 3.48 6.28; C30 3.24 2.08 5.43; F31 3.31 0.89 6.06; F32 4.41 2.18 4.70; F33 3.29 3.06 6.35; Al(l) 1.59 1.20 1.96; Al(l) 0.36 -1.30 2.12; Al(l) -1.49 1.64 2.16; Ru(s) -1.44 -0.31 0.41; Al(l) -3.94 -1.69 2.01; Al(l) 0.02 4.07 2.08"}}, "notes": ["Ru(hfac)2(CO)2* is taken as it lands from the gas, with no full bond from its Ru to the slab. A form with one may be much lower, and may be the one in which it lands on another face.", "The two faces' tops are bound in unlike ways, so their difference includes a change of path.", "Where a top lies below the reactants or the products, the barrier is only the rise to the higher of those."], "doubts": ["Some of these results are doubtful; see the notes after them."], "notes_on_the_results": {"doubts": ["Ru(hfac)2(CO)2* moves an atom of the slab or the layer by 1.42 Å, so it doesn't simply lie on the face as that was cut.", "In rev-vdW-DF2 1 of 5 starts of Ru(hfac)2(CO)2* didn't stay as they were. The lowest of those moved an atom of the surface by 2.3 Å, 0.39 eV below the given state, which may be short-lived.", "The top moves an atom of the slab or the layer by 1.14 Å, so it doesn't simply lie on the face as that was cut."]}, "run_times": ["a search for a fragment's layers with the learned potential PET-MAD (131 atoms): 2,350 s on 16 vCPUs (Intel Xeon).", "anneals by molecular dynamics, and relaxations with a learned potential, and not DFT (121 atoms): 147 s on one shared H100.", "relaxations with a learned potential, and not DFT (121 atoms): 2 s on one shared H100.", "rev-vdW-DF2 relaxation of a slab in our DFT code, 5 runs (121 atoms): 115 to 303 s each on 16 vCPUs (AMD EPYC, Intel Xeon).", "rev-vdW-DF2 single point on a slab in our DFT code, with a search for lower electronic states, 2 runs (121 atoms): 125 to 1,157 s each on 16 vCPUs (AMD EPYC, Intel Xeon).", "a search for a fragment's poses with the learned potential PET-MAD (154 atoms): 3,583 s on 16 vCPUs (AMD EPYC).", "a search for a step's saddles with the learned potential PET-MAD, 2 runs (154 atoms): 2,926 to 5,503 s each on 16 vCPUs (AMD EPYC, AMD EPYC 9755).", "rev-vdW-DF2 search for a saddle and its ends in our DFT code, with the learned potential PET-MAD choosing the steps, 2 runs (154 atoms): 9,277 to 13,733 s each on 16 vCPUs (AMD EPYC, Intel Xeon).", "a run of our DFT code that needed more memory, 3 runs (121 to 154 atoms): 251 to 25,405 s each on 16 vCPUs (AMD EPYC).", "rev-vdW-DF2 single point on a slab in our DFT code, with a search for lower electronic states, 2 runs (121 to 154 atoms): 595 to 731 s each on 32 vCPUs (AMD EPYC).", "r²SCAN+rVV10 single point on a slab in our DFT code, with a search for lower electronic states, 2 runs (121 to 154 atoms): 694 to 1,058 s each on 16 vCPUs (Intel Xeon).", "optB88-vdW single point on a slab in our DFT code, with a search for lower electronic states, 2 runs (121 to 154 atoms): 150 to 237 s each on 16 vCPUs (AMD EPYC).", "RPBE single point on a slab in our DFT code, with a search for lower electronic states, 2 runs (121 to 154 atoms): 103 to 151 s each on 16 vCPUs (AMD EPYC).", "rev-vdW-DF2 search for a saddle and its ends in our DFT code, with the learned potential PET-MAD choosing the steps (154 atoms): 33,642 s on 32 vCPUs (AMD EPYC 9755).", "rev-vdW-DF2 force constants of an adsorbate by finite differences in our DFT code, 6 runs (154 atoms): 1,788 to 3,836 s each on 16 vCPUs (AMD EPYC, Intel Xeon)."]}